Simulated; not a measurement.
{"series": "A metal's adatom takes a ligand from the terrace and desorbs (the metal and its face: Al on RuAl(110); the element that it takes: F; the atoms of that element that it already has: 2; its other ligands, which are O atoms: 0)", "what_changes": "the atoms of that element on the cell's terrace", "about": "These values are gathered from the members' own records, and the series may have further members that aren't given here. A pair of members is compared in the methods that have both. The methods disagree on it if two put it in opposite orders, each by more than any stated margin, and it's otherwise too close to tell if one is within that margin. Signs are counted likewise. A percentage is null where the mean size is within the margin. Agreement between methods doesn't show that they're right.", "quantities": [{"quantity": "the barrier to the ligand's uptake, from the lowest earlier minimum, in eV", "methods_and_checks": ["Plane-wave PAW DFT on slabs in the DFT code, with no zero-point terms. A learned potential proposed the structures, r²SCAN+rVV10 converged them, and any other method is a single point on those. This sort of step hasn't been checked against measurements. In a related check of 14 measured bonds of H, O, Cl and I atoms to metals, r²SCAN+rVV10 overbound by a mean 12% (28% in the four with a halogen), where RPBE erred by 5%. RPBE has no dispersion term, so can put a state that dispersion binds, as it does a large adsorbed molecule, far too high. The methods' agreement is therefore also counted without it. Each member's path starts from just one arrangement. So a difference of several tenths of an eV, or as much as a barrier itself, may only reflect the side from which the ligand comes, or a missed path."], "members": [{"member": "1", "note": "Its own record lists a doubt. Its saddle is very loose, or another motion's. The barrier's saddle is that of the approach across the terrace, with the new bond's atoms still 4.4 Å apart. The new bond forms over another saddle than the barrier's, which r²SCAN+rVV10 puts at +0.15 eV from the surface before the step.", "r²SCAN+rVV10": 0.22, "rev-vdW-DF2": 0.09, "RPBE": 0.04}, {"member": "4", "note": "Its own record lists a doubt. Its path ends 0.40 eV above the lowest adsorbed product found. ", "r²SCAN+rVV10": 0.48, "rev-vdW-DF2": 0.32, "RPBE": 0.31}, {"member": "9", "note": "Another ligand's bond also changes on the way, so the path isn't that of this uptake alone."}], "agreement": {"margin": 0.03, "all methods but RPBE": {"on_each_member's_sign": {"agree": 2, "disagree": 0}, "on_each_pair's_order": {"agree": 1, "disagree": 0}}, "all methods": {"on_each_member's_sign": {"agree": 2, "disagree": 0}, "on_each_pair's_order": {"agree": 1, "disagree": 0}}, "rev-vdW-DF2 against r²SCAN+rVV10": {"on_each_member's_sign": {"agree": 2, "disagree": 0}, "on_each_pair's_order": {"agree": 1, "disagree": 0}, "mean_difference": -0.145, "mean_absolute_difference_as_percent_of_the_mean_size": 41.4, "mean_absolute_difference_in_changes_between_members_as_percent_of_their_mean_size": 11.5}, "RPBE against r²SCAN+rVV10": {"on_each_member's_sign": {"agree": 2, "disagree": 0}, "on_each_pair's_order": {"agree": 1, "disagree": 0}, "mean_difference": -0.175, "mean_absolute_difference_as_percent_of_the_mean_size": 50.0, "mean_absolute_difference_in_changes_between_members_as_percent_of_their_mean_size": 3.8}}}, {"quantity": "the reaction energy of the ligand's uptake, to the lowest adsorbed product found, in eV", "methods_and_checks": ["Plane-wave PAW DFT on slabs in the DFT code, with no zero-point terms. A learned potential proposed the structures, r²SCAN+rVV10 converged them, and any other method is a single point on those. This sort of step hasn't been checked against measurements. In a related check of 14 measured bonds of H, O, Cl and I atoms to metals, r²SCAN+rVV10 overbound by a mean 12% (28% in the four with a halogen), where RPBE erred by 5%. RPBE has no dispersion term, so can put a state that dispersion binds, as it does a large adsorbed molecule, far too high. The methods' agreement is therefore also counted without it."], "members": [{"member": "1", "note": "Its own record lists a doubt.", "r²SCAN+rVV10": -0.43, "rev-vdW-DF2": -0.45, "RPBE": -0.57}, {"member": "4", "note": "Its own record lists a doubt.", "r²SCAN+rVV10": -0.49, "rev-vdW-DF2": -0.52, "RPBE": -0.76}, {"member": "9", "note": "Its own record lists a doubt.", "r²SCAN+rVV10": -0.91, "rev-vdW-DF2": -1.05, "RPBE": -1.34}], "agreement": {"margin": 0.03, "all methods but RPBE": {"on_each_member's_sign": {"agree": 3, "disagree": 0}, "on_each_pair's_order": {"agree": 3, "disagree": 0}}, "all methods": {"on_each_member's_sign": {"agree": 3, "disagree": 0}, "on_each_pair's_order": {"agree": 3, "disagree": 0}}, "rev-vdW-DF2 against r²SCAN+rVV10": {"on_each_member's_sign": {"agree": 3, "disagree": 0}, "on_each_pair's_order": {"agree": 3, "disagree": 0}, "mean_difference": -0.0633, "mean_absolute_difference_as_percent_of_the_mean_size": 10.4, "mean_absolute_difference_in_changes_between_members_as_percent_of_their_mean_size": 25.0}, "RPBE against r²SCAN+rVV10": {"on_each_member's_sign": {"agree": 3, "disagree": 0}, "on_each_pair's_order": {"agree": 3, "disagree": 0}, "mean_difference": -0.28, "mean_absolute_difference_as_percent_of_the_mean_size": 45.9, "mean_absolute_difference_in_changes_between_members_as_percent_of_their_mean_size": 60.4}}}, {"quantity": "the desorption energy of the lowest adsorbed product found, in eV", "methods_and_checks": ["Plane-wave PAW DFT on slabs in the DFT code, with no zero-point terms. A learned potential proposed the structures, r²SCAN+rVV10 converged them, and any other method is a single point on those. This sort of step hasn't been checked against measurements. In a related check of 14 measured bonds of H, O, Cl and I atoms to metals, r²SCAN+rVV10 overbound by a mean 12% (28% in the four with a halogen), where RPBE erred by 5%. RPBE has no dispersion term, so can put a state that dispersion binds, as it does a large adsorbed molecule, far too high. The methods' agreement is therefore also counted without it."], "members": [{"member": "1", "note": "Its own record lists a doubt.", "r²SCAN+rVV10": 1.91, "rev-vdW-DF2": 1.62, "RPBE": 0.9}, {"member": "4", "note": "Its own record lists a doubt.", "r²SCAN+rVV10": 2.19, "rev-vdW-DF2": 1.82, "RPBE": 1.12}, {"member": "9", "note": "Its own record lists a doubt.", "r²SCAN+rVV10": 2.11, "rev-vdW-DF2": 1.89, "RPBE": 1.14}], "agreement": {"margin": 0.03, "all methods but RPBE": {"on_each_member's_sign": {"agree": 3, "disagree": 0}, "on_each_pair's_order": {"agree": 2, "disagree": 1}}, "all methods": {"on_each_member's_sign": {"agree": 3, "disagree": 0}, "on_each_pair's_order": {"agree": 2, "disagree": 1}}, "rev-vdW-DF2 against r²SCAN+rVV10": {"on_each_member's_sign": {"agree": 3, "disagree": 0}, "on_each_pair's_order": {"agree": 2, "disagree": 1}, "mean_difference": -0.293, "mean_absolute_difference_as_percent_of_the_mean_size": 14.2, "mean_absolute_difference_in_changes_between_members_as_percent_of_their_mean_size": 53.6}, "RPBE against r²SCAN+rVV10": {"on_each_member's_sign": {"agree": 3, "disagree": 0}, "on_each_pair's_order": {"agree": 2, "disagree": 0, "too_close_to_tell": 1}, "mean_difference": -1.02, "mean_absolute_difference_as_percent_of_the_mean_size": 49.1, "mean_absolute_difference_in_changes_between_members_as_percent_of_their_mean_size": 35.7}}}, {"quantity": "the reaction energy, to the product in the gas, in eV", "methods_and_checks": ["Plane-wave PAW DFT on slabs in the DFT code, with no zero-point terms. A learned potential proposed the structures, r²SCAN+rVV10 converged them, and any other method is a single point on those. This sort of step hasn't been checked against measurements. In a related check of 14 measured bonds of H, O, Cl and I atoms to metals, r²SCAN+rVV10 overbound by a mean 12% (28% in the four with a halogen), where RPBE erred by 5%. RPBE has no dispersion term, so can put a state that dispersion binds, as it does a large adsorbed molecule, far too high. The methods' agreement is therefore also counted without it."], "members": [{"member": "1", "note": "Its own record lists a doubt.", "r²SCAN+rVV10": 1.48, "rev-vdW-DF2": 1.17, "RPBE": 0.33}, {"member": "4", "note": "Its own record lists a doubt.", "r²SCAN+rVV10": 1.7, "rev-vdW-DF2": 1.3, "RPBE": 0.36}, {"member": "9", "note": "Its own record lists a doubt.", "r²SCAN+rVV10": 1.2, "rev-vdW-DF2": 0.84, "RPBE": -0.2}], "agreement": {"margin": 0.03, "all methods but RPBE": {"on_each_member's_sign": {"agree": 3, "disagree": 0}, "on_each_pair's_order": {"agree": 3, "disagree": 0}}, "all methods": {"on_each_member's_sign": {"agree": 2, "disagree": 1}, "on_each_pair's_order": {"agree": 2, "disagree": 0, "too_close_to_tell": 1}}, "rev-vdW-DF2 against r²SCAN+rVV10": {"on_each_member's_sign": {"agree": 3, "disagree": 0}, "on_each_pair's_order": {"agree": 3, "disagree": 0}, "mean_difference": -0.357, "mean_absolute_difference_as_percent_of_the_mean_size": 24.4, "mean_absolute_difference_in_changes_between_members_as_percent_of_their_mean_size": 18.0}, "RPBE against r²SCAN+rVV10": {"on_each_member's_sign": {"agree": 2, "disagree": 1}, "on_each_pair's_order": {"agree": 2, "disagree": 0, "too_close_to_tell": 1}, "mean_difference": -1.3, "mean_absolute_difference_as_percent_of_the_mean_size": 88.8, "mean_absolute_difference_in_changes_between_members_as_percent_of_their_mean_size": 50.0}}}]}